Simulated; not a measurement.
{"material": "amorphous SiO₂/largely crystalline HfO₂ with an oxide layer of Pm", "family": "dipole layers between amorphous silica and largely crystalline hafnia", "design": {"dopant": "Pm", "codopant": null, "share": 50}, "added_cations_1e14_per_cm2": {"Pm": 7.26}, "method": "Learned potentials made this structure. NEP89 quenched the two films, and PET-MAD relaxed them, and then, with every mass set to 25 u, melted the middle of the stack at 5000 K, held it at 3200 K for 4.5 ps, cooled it to 1400 K in 9 ps and then to 100 K, and relaxed it. r²SCAN in our DFT code at 500 eV (PAW, Γ point, dipole correction) then relaxed it for up to 12 steps, towards 0.12 eV/Å. Atoms tagged 0 stayed where the potentials put them, and those tagged 2 moved as one body. The undoped stacks' and crystalline oxides' values were calculated beforehand in our DFT code, with the same PAW files. A threshold shift is the vacuum step of a blank, which is the same stack with a layer of HfO₂, less this stack's. The learned potential is poor for open 4f shells, so it melted La in place of Pm, and only the DFT relaxation tells the two apart. There Pm is trivalent, with its 4f electrons held in the core, so their levels are left out of the gap.", "check_against_measurements": "This method missed its check: for six elements, differences between mean shifts were 0.32 V off, where 0.25 was allowed and predicting no change gives 0.44. That supports a large change's direction, and not its size. The other quantities are unchecked. No measured shift was compared for Pm.", "limits": "There is no silicon channel, gate metal or fixed charge, and the layer was put at the interface by hand. The potentials have no explicit long-range electrostatics. PET-MAD's energies favour large dipoles more than r²SCAN's do, so it probably exaggerates differences between layers. The slab's free faces can set its gap. The melt's height is fixed by an assumed volume for each oxide, which the added thickness mostly repeats.", "note": "This is one small glass. Its step scatters from glass to glass by 0.6 to 1.2 V, depending on the layer, so only the mean of many is a prediction. A state's shares are as our DFT code divides it among the atoms, and another division would give other shares.", "caution": "Some of these results are doubtful; see the notes after them.", "zero_of_the_shifts": "The blank only adds HfO₂ to HfO₂, which should shift nothing, yet its vacuum step lies 0.26 ± 0.05 V from that of the stack with no layer, for an unknown cause. So the zero of these shifts is unsure by about that much, and those from the blank were mostly more negative than the measured ones.", "threshold_shift_of_all_cells_V": {"mean": -0.532, "standard_error": 0.08, "cells": 127, "mean_from_the_stack_with_no_layer": -0.267}, "r2SCAN": {"vacuum_step_hafnia_less_silica_eV": 0.08, "slab_gap_eV": 3.467, "highest_filled_state_shares": {"O": 0.94, "Si": 0.0, "Hf": 0.02, "Pm": 0.03}, "lowest_empty_state_shares": {"O": 0.62, "Si": 0.35, "Hf": 0.01, "Pm": 0.02}, "threshold_shift_V": -1.91, "largest_force_left_eV_per_angstrom": 0.072, "dopants": {"Pm": {"effective_coordination_number": 5.42, "oxygen_bond_angstrom": 2.379, "share_of_its_oxygens_on_Si": 0.35, "share_of_its_oxygens_on_Hf": 0.68}}, "Si_O_Si_bridges": 42, "oxygens_on_one_Si": 11, "O_O_bonds": 0}, "structure_from_the_learned_potentials": {"cell_angstrom": [10.5, 10.5, 29.0], "elements": "O O Si O O Si O O O O Si Si O Si O O Si Si Si O Si O O O Si Si O O O O Si Si O O O O Si O O O O O Si O Si Si O Si O O O O Si O O O O O O O O Si O Si Si Si O O Si O O O O O Hf O O O O O O Hf Hf Hf Hf O Hf Hf O O O O O O O Hf O Hf O O O O O O Hf O Hf Hf O O Hf O Hf O O O O O Hf Hf Hf O O Hf O O O Hf O O O Hf Hf O O Hf O O O O Hf Hf O O Pm O Pm Pm O Pm O O O Pm O O O O Pm Pm Pm O O O", "tags": "10011100110111100111001010010100011010000001010000110001011001111111010121122121211112211111222221211221122211222122111111112222111221221211222211111111111111111111", "positions_angstrom": [[0.916, 5.603, 11.42], [4.109, 6.675, 7.223], [1.584, 4.051, 7.747], [3.575, 9.496, 12.254], [8.095, 6.292, 10.194], [1.866, 4.418, 10.943], [2.352, 7.379, 5.47], [8.678, 5.124, 7.364], [2.22, 0.164, 9.365], [8.577, 3.49, 9.436], [1.629, 8.667, 6.191], [2.495, 8.239, 11.876], [4.295, 5.784, 13.562], [1.307, 9.335, 9.206], [5.839, 9.698, 14.739], [1.655, 8.47, 7.817], [7.398, 9.168, 8.28], [4.274, 5.822, 11.981], [9.087, 10.192, 10.496], [5.568, 0.55, 12.074], [3.836, 0.393, 6.048], [2.869, 3.189, 7.279], [2.268, 1.107, 13.566], [0.127, 3.354, 7.582], [2.608, 2.665, 13.172], [7.943, 5.652, 6.0], [7.91, 9.407, 5.18], [1.598, 8.448, 10.531], [6.96, 10.434, 7.36], [4.672, 9.78, 9.885], [5.672, 6.67, 7.643], [6.789, 10.482, 5.739], [5.194, 10.15, 5.498], [6.207, 8.626, 11.952], [7.493, 3.55, 14.343], [5.534, 3.272, 6.405], [5.053, 9.578, 11.453], [0.074, 8.82, 5.703], [6.182, 8.06, 8.339], [6.534, 6.389, 6.312], [7.602, 4.289, 5.127], [2.514, 9.981, 5.796], [3.943, 3.288, 6.049], [4.248, 1.797, 10.112], [9.007, 8.393, 5.906], [5.159, 2.031, 11.445], [3.984, 0.674, 7.654], [2.973, 6.073, 6.217], [8.116, 2.613, 7.03], [3.692, 1.853, 5.295], [10.284, 9.865, 9.427], [1.692, 4.164, 9.356], [9.042, 3.619, 7.878], [3.614, 4.779, 5.395], [7.008, 1.477, 5.094], [4.084, 5.561, 16.382], [8.846, 6.849, 5.353], [3.457, 4.717, 11.146], [1.697, 3.073, 11.88], [8.65, 8.45, 7.504], [5.913, 5.393, 8.611], [3.791, 0.506, 9.228], [8.856, 1.271, 10.786], [8.222, 2.753, 10.846], [8.95, 3.877, 13.682], [6.657, 5.764, 10.03], [1.502, 8.016, 13.11], [6.571, 2.744, 11.039], [7.038, 2.917, 5.864], [7.74, 9.665, 9.747], [1.665, 5.462, 6.969], [2.614, 3.612, 14.462], [0.456, 5.948, 23.899], [9.525, 7.29, 18.202], [3.066, 4.393, 19.742], [8.097, 7.69, 21.89], [5.376, 0.694, 22.086], [1.714, 6.136, 19.648], [8.141, 2.438, 23.845], [1.65, 9.186, 19.045], [0.451, 2.448, 23.904], [7.401, 9.502, 13.494], [2.953, 7.756, 19.711], [3.992, 0.078, 14.333], [5.497, 6.091, 17.944], [0.449, 9.451, 23.906], [6.849, 4.189, 23.472], [8.161, 7.495, 19.616], [8.935, 9.403, 20.189], [0.473, 0.884, 16.153], [0.701, 5.96, 16.497], [6.718, 5.791, 16.431], [8.097, 4.187, 21.887], [8.141, 9.435, 23.851], [5.376, 4.194, 22.082], [1.598, 7.7, 23.477], [0.126, 0.696, 22.088], [2.724, 0.557, 19.706], [2.846, 7.705, 21.89], [9.323, 2.387, 20.28], [9.414, 5.815, 20.262], [8.096, 0.686, 21.892], [5.376, 7.697, 22.084], [8.967, 0.466, 17.957], [5.406, 2.249, 18.55], [0.124, 7.699, 22.09], [4.261, 2.445, 22.371], [6.847, 7.69, 23.475], [8.492, 8.028, 14.032], [5.79, 5.651, 11.334], [1.596, 0.699, 23.48], [8.146, 5.934, 23.845], [9.512, 2.444, 22.374], [6.385, 2.606, 16.893], [5.7, 2.442, 23.899], [2.892, 9.45, 23.85], [6.849, 2.637, 19.85], [1.214, 1.145, 18.615], [8.22, 4.126, 19.758], [0.263, 5.521, 18.366], [0.211, 10.04, 17.709], [3.767, 2.418, 20.205], [6.702, 7.959, 18.283], [8.111, 0.773, 19.765], [2.847, 4.197, 21.886], [2.897, 5.949, 23.84], [2.894, 2.452, 23.848], [9.514, 5.943, 22.373], [9.238, 4.212, 18.006], [0.04, 8.814, 16.102], [3.986, 9.47, 20.253], [9.51, 9.446, 22.377], [6.845, 0.689, 23.477], [6.955, 5.688, 19.412], [5.703, 5.943, 23.896], [4.264, 5.946, 22.368], [1.701, 3.948, 18.362], [0.126, 4.194, 22.088], [4.186, 6.06, 20.231], [4.008, 7.641, 17.978], [1.601, 4.197, 23.475], [4.259, 9.446, 22.375], [5.699, 9.442, 23.903], [2.847, 0.703, 21.893], [2.111, 2.42, 16.565], [4.196, 1.584, 15.498], [0.247, 10.103, 14.233], [5.264, 9.551, 17.318], [4.274, 2.648, 12.662], [8.565, 2.09, 16.113], [4.644, 4.175, 18.472], [3.657, 7.215, 11.425], [8.848, 3.628, 12.033], [5.299, 4.047, 15.101], [3.853, 0.913, 18.077], [6.362, 0.377, 18.856], [3.119, 9.283, 15.432], [9.991, 2.951, 14.474], [9.664, 6.832, 12.015], [8.85, 6.737, 15.937], [2.589, 6.822, 15.408], [9.212, 9.434, 11.907], [8.504, 0.379, 14.369], [9.294, 5.463, 13.832]]}, "structure_after_r2SCAN": {"cell_angstrom": [10.5, 10.5, 29.0], "elements": "O O Si O O Si O O O O Si Si O Si O O Si Si Si O Si O O O Si Si O O O O Si Si O O O O Si O O O O O Si O Si Si O Si O O O O Si O O O O O O O O Si O Si Si Si O O Si O O O O O Hf O O O O O O Hf Hf Hf Hf O Hf Hf O O O O O O O Hf O Hf O O O O O O Hf O Hf Hf O O Hf O Hf O O O O O Hf Hf Hf O O Hf O O O Hf O O O Hf Hf O O Hf O O O O Hf Hf O O Pm O Pm Pm O Pm O O O Pm O O O O Pm Pm Pm O O O", "tags": "10011100110111100111001010010100011010000001010000110001011001111111010121122121211112211111222221211221122211222122111111112222111221221211222211111111111111111111", "positions_angstrom": [[1.027, 5.49, 11.464], [4.109, 6.675, 7.223], [1.584, 4.051, 7.747], [3.618, 9.302, 12.145], [8.15, 6.253, 10.196], [1.927, 4.3, 10.922], [2.352, 7.379, 5.47], [8.678, 5.124, 7.364], [2.254, 0.125, 9.404], [8.555, 3.443, 9.405], [1.629, 8.667, 6.191], [2.526, 8.054, 11.78], [4.268, 5.651, 13.467], [1.338, 9.306, 9.201], [5.903, 9.46, 14.639], [1.655, 8.47, 7.817], [7.398, 9.168, 8.28], [4.305, 5.676, 11.893], [9.168, 10.104, 10.431], [5.574, 0.387, 12.017], [3.836, 0.393, 6.048], [2.869, 3.189, 7.279], [2.33, 0.869, 13.386], [0.127, 3.354, 7.582], [2.654, 2.449, 13.052], [7.943, 5.652, 6.0], [7.91, 9.407, 5.18], [1.608, 8.346, 10.467], [6.96, 10.434, 7.36], [4.694, 9.694, 9.789], [5.672, 6.67, 7.643], [6.789, 10.482, 5.739], [5.194, 10.15, 5.498], [6.246, 8.473, 11.784], [7.563, 3.298, 14.087], [5.534, 3.272, 6.405], [5.082, 9.432, 11.339], [0.074, 8.82, 5.703], [6.182, 8.06, 8.339], [6.534, 6.389, 6.312], [7.602, 4.289, 5.127], [2.514, 9.981, 5.796], [3.943, 3.288, 6.049], [4.34, 1.727, 10.069], [9.007, 8.393, 5.906], [5.245, 1.901, 11.409], [3.984, 0.674, 7.654], [2.973, 6.073, 6.217], [8.116, 2.613, 7.03], [3.692, 1.853, 5.295], [10.32, 9.839, 9.315], [1.681, 4.144, 9.336], [9.042, 3.619, 7.878], [3.614, 4.779, 5.395], [7.008, 1.477, 5.094], [4.124, 5.091, 16.108], [8.846, 6.849, 5.353], [3.536, 4.552, 11.044], [1.775, 2.891, 11.75], [8.65, 8.45, 7.504], [5.913, 5.393, 8.611], [3.818, 0.455, 9.218], [8.977, 1.178, 10.724], [8.305, 2.636, 10.798], [9.037, 3.713, 13.546], [6.715, 5.716, 10.02], [1.529, 7.846, 13.011], [6.671, 2.573, 11.034], [7.038, 2.917, 5.864], [7.764, 9.657, 9.735], [1.665, 5.462, 6.969], [2.617, 3.378, 14.34], [0.454, 5.462, 23.434], [9.461, 6.805, 17.809], [3.072, 3.926, 19.291], [8.094, 7.204, 21.426], [5.374, 0.208, 21.621], [1.678, 5.657, 19.233], [8.139, 1.952, 23.38], [1.602, 8.762, 18.651], [0.449, 1.963, 23.439], [7.426, 9.309, 13.364], [2.877, 7.294, 19.273], [4.052, -0.17, 14.176], [5.492, 5.672, 17.57], [0.447, 8.965, 23.441], [6.847, 3.703, 23.007], [8.117, 7.019, 19.213], [8.941, 8.949, 19.697], [0.504, 0.556, 15.828], [0.715, 5.684, 16.139], [6.761, 5.457, 16.067], [8.094, 3.701, 21.422], [8.139, 8.949, 23.386], [5.374, 3.708, 21.617], [1.596, 7.214, 23.012], [0.124, 0.21, 21.623], [2.732, 0.095, 19.289], [2.844, 7.22, 21.425], [9.3, 1.912, 19.824], [9.413, 5.307, 19.805], [8.094, 0.2, 21.427], [5.374, 7.211, 21.619], [8.934, 0.156, 17.523], [5.408, 1.783, 18.063], [0.122, 7.213, 21.625], [4.258, 1.959, 21.906], [6.845, 7.204, 23.01], [8.552, 7.835, 13.801], [5.855, 5.517, 11.316], [1.594, 0.213, 23.015], [8.144, 5.448, 23.38], [9.51, 1.958, 21.909], [6.496, 2.315, 16.521], [5.698, 1.956, 23.434], [2.89, 8.965, 23.385], [6.808, 2.153, 19.426], [1.212, 0.772, 18.289], [8.192, 3.635, 19.303], [0.242, 5.055, 17.941], [0.181, 9.721, 17.376], [3.77, 1.94, 19.754], [6.61, 7.527, 17.959], [8.053, 0.32, 19.323], [2.845, 3.711, 21.421], [2.895, 5.463, 23.376], [2.892, 1.966, 23.383], [9.512, 5.457, 21.908], [9.243, 3.699, 17.545], [-0.017, 8.492, 15.79], [4.001, 8.971, 19.768], [9.508, 8.96, 21.912], [6.843, 0.203, 23.012], [6.948, 5.213, 19.01], [5.701, 5.457, 23.431], [4.262, 5.46, 21.903], [1.712, 3.523, 17.891], [0.124, 3.708, 21.623], [4.169, 5.619, 19.751], [3.887, 7.188, 17.502], [1.599, 3.711, 23.01], [4.257, 8.96, 21.91], [5.697, 8.956, 23.438], [2.845, 0.217, 21.428], [2.145, 2.02, 16.237], [4.262, 1.405, 15.256], [0.237, 9.797, 14.001], [5.156, 9.059, 17.034], [4.351, 2.534, 12.6], [8.656, 1.854, 15.839], [4.664, 3.698, 18.083], [3.677, 7.044, 11.273], [9.027, 3.519, 11.9], [5.378, 3.694, 14.865], [3.823, 0.447, 17.635], [6.333, -0.075, 18.374], [3.235, 9.0, 15.268], [10.096, 2.845, 14.371], [9.74, 6.694, 11.946], [8.89, 6.488, 15.628], [2.686, 6.481, 15.259], [9.364, 9.248, 11.768], [8.578, 0.194, 14.098], [9.32, 5.314, 13.659]]}, "notes_on_the_results": {"known_limit": "Where our DFT code holds a lanthanide's 4f shell in the core, it uses pslibrary's PAW files with an added f projector. That projector was set by agreement with VASP, so a repeat in VASP isn't wholly independent. "}, "run_times": ["melt and quench of 2 cells with the learned potential PET-MAD, 64 runs (164 atoms): 2,072 to 5,028 s each on 4 vCPUs (AMD EPYC, Intel Xeon).", "r²SCAN relaxation in our DFT code, 128 runs (164 atoms): 156 to 1,005 s each on 16 vCPUs (AMD EPYC, Intel Xeon).", "HSE06 single point in our DFT code, 4 runs (164 atoms): 430 to 716 s each on 16 vCPUs (AMD EPYC, Intel Xeon)."]}